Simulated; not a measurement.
{"formula": "Sr2ZnSbAs", "space_group": "Cmc2_1", "property": "electronic permittivity and Born charges", "method": {"name": "HSE06 perturbation theory, with the ions held, on the structure from r²SCAN+rVV10", "program": "dft", "known_error": "In our tests of HSE06 on 19 crystals without moments, the electronic permittivity was typically 2% from the measured one, and at worst 35% too low."}, "notes": ["The structure's stability wasn't tested in HSE06.", "The values leave out spin–orbit coupling."], "caution": "Some of these results are doubtful; see the notes after them.", "values": {"electronic_permittivity": null, "refractive_index": null, "principal_refractive_indices": null, "birefringence": null, "reflectance_below_the_gap": null, "electronic_polarisability_Å3_per_formula_unit": null, "electronic_permittivity_tensor": null, "born_charges_e": null}, "structure": {"cell": {"a": 4.46, "b": 16.571, "c": 7.904}, "sites": [["Sr", "4a", 0, 0.0339, 0], ["Sr", "4a", 0, 0.2193, 0.3568], ["Zn", "4a", 0, 0.409, 0.1536], ["Sb", "4a", 0, 0.429, 0.7935], ["As", "4a", 0, 0.1625, 0.728]], "relaxed_in": "r²SCAN+rVV10", "starting_structure": "a calculated one from the Open Quantum Materials Database"}, "ground_state": {"method": "r²SCAN+rVV10", "program": "dft", "energy_above_hull_meV_per_atom": 23, "magnetic_order": "none"}, "notes_on_the_results": {"notes": ["The numbers that follow are only as calculated, and are too unsure to count as results. The response to a field didn't converge with the k-points of our usual mesh, and no finer one was run.", "Electronic permittivity ε∞, with the ions held: 9.21 along a, 8.80 along b and 9.57 along c, with a mean of 9.19. Well below the gap and above the vibrations, the mean gives a refractive index of 3.032, and the birefringence is 0.126.", "Born charges in e, as means over directions: Sr1 +1.92 (principal values +1.16, +2.12 and +2.49), Sr2 +2.43 (principal values +1.60, +2.17 and +3.53), Zn +1.88 (principal values +1.38, +1.94 and +2.34), Sb −3.03 (principal values −3.54, −2.86 and −2.68), As −3.21 (principal values −3.77, −3.16 and −2.72).", "Where the gap without exact exchange is narrow or closed, as it is here, HSE06's electronic permittivity can be far off.", "The remaining notes are on the crystal's structure and ground state.", "In r²SCAN+rVV10, a gap as narrow as this crystal's is often half the real one, or less."]}, "run_times": {"this_property": ["HSE06 single point (10 atoms, 36 k-points): 14 s on 16 vCPUs (AMD EPYC).", "HSE06 DFPT permittivity and Born charges with their ground state (10 atoms, 36 k-points): 17 min on 32 vCPUs (Intel Xeon).", "Together these used 8.9 vCPU-hours."]}}